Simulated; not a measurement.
{"series": "BeO with n Zn on cation sites, in a cell of 48 formula units, stress-free", "what_changes": "the number n", "about": "These values are gathered from the members' own records, and the series may have further members that aren't given here. A pair of members is compared in the methods that have both. The methods disagree on it if two put it in opposite orders, each by more than any stated margin, and it's otherwise too close to tell if one is within that margin. Signs are counted likewise. A percentage is null where the mean size is within the margin. Agreement between methods doesn't show that they're right.", "quantities": [{"quantity": "the wurtzite phase's gap, in eV", "methods_and_checks": ["DFT, from structures that the learned potential PET-MAD proposed. Each semilocal functional has its own relaxations, and any other method is a single point on those of r²SCAN+rVV10. The gap counts a defect's level. The nearest checks against measurements follow. The HSE06 gap, against AlScN, AlBN, AlYN and ZnMgO films: 12% off on 13 values (mark 10%); the changes are 39% off; 7 of 8 go the right way. This missed our marks."], "members": [{"member": "n = 0 (Be48O48)", "r²SCAN+rVV10": 8.55, "r²SCAN": 8.56, "PBEsol": 7.52, "LDA": 7.94, "HSE06": 9.62, "G₀W₀@r²SCAN": 11.31}, {"member": "n = 2 (Be46Zn2O48)", "r²SCAN+rVV10": 7.34, "r²SCAN": 7.35, "PBEsol": 6.45, "LDA": 6.75, "HSE06": 8.59}, {"member": "n = 4 (Be44Zn4O48)", "r²SCAN+rVV10": 6.49, "r²SCAN": 6.51, "PBEsol": 5.67, "LDA": 5.95, "HSE06": 7.8}, {"member": "n = 8 (Be40Zn8O48)", "r²SCAN+rVV10": 5.41, "r²SCAN": 5.43, "PBEsol": 4.66, "LDA": 4.9, "HSE06": 6.74}, {"member": "n = 12 (Be36Zn12O48)", "r²SCAN+rVV10": 4.6, "r²SCAN": 4.62, "PBEsol": 3.92, "LDA": 4.13, "HSE06": 5.94}, {"member": "n = 16 (Be32Zn16O48)", "r²SCAN+rVV10": 3.95, "r²SCAN": 3.97, "PBEsol": 3.3, "LDA": 3.49, "HSE06": 5.28}, {"member": "n = 20 (Be28Zn20O48)", "r²SCAN+rVV10": 3.54, "r²SCAN": 3.56, "PBEsol": 2.92, "LDA": 3.09, "HSE06": 4.87}, {"member": "n = 24 (Be24Zn24O48)", "r²SCAN+rVV10": 3.06, "r²SCAN": 3.09, "PBEsol": 2.47, "LDA": 2.64, "HSE06": 4.39}], "agreement": {"margin": 0.03, "all methods": {"on_each_member's_sign": {"agree": 8, "disagree": 0}, "on_each_pair's_order": {"agree": 28, "disagree": 0}}, "r²SCAN against r²SCAN+rVV10": {"on_each_member's_sign": {"agree": 8, "disagree": 0}, "on_each_pair's_order": {"agree": 28, "disagree": 0}, "mean_difference": 0.0187, "mean_absolute_difference_as_percent_of_the_mean_size": 0.3, "mean_absolute_difference_in_changes_between_members_as_percent_of_their_mean_size": 0.3}, "PBEsol against r²SCAN+rVV10": {"on_each_member's_sign": {"agree": 8, "disagree": 0}, "on_each_pair's_order": {"agree": 28, "disagree": 0}, "mean_difference": -0.754, "mean_absolute_difference_as_percent_of_the_mean_size": 14.0, "mean_absolute_difference_in_changes_between_members_as_percent_of_their_mean_size": 7.6}, "LDA against r²SCAN+rVV10": {"on_each_member's_sign": {"agree": 8, "disagree": 0}, "on_each_pair's_order": {"agree": 28, "disagree": 0}, "mean_difference": -0.506, "mean_absolute_difference_as_percent_of_the_mean_size": 9.4, "mean_absolute_difference_in_changes_between_members_as_percent_of_their_mean_size": 3.5}, "HSE06 against r²SCAN+rVV10": {"on_each_member's_sign": {"agree": 8, "disagree": 0}, "on_each_pair's_order": {"agree": 28, "disagree": 0}, "mean_difference": 1.29, "mean_absolute_difference_as_percent_of_the_mean_size": 24.0, "mean_absolute_difference_in_changes_between_members_as_percent_of_their_mean_size": 3.6}}}, {"quantity": "the barrier to uniform reversal by the layered hexagonal structure, in meV per formula unit", "methods_and_checks": ["DFT, from structures that the learned potential PET-MAD proposed. Each semilocal functional has its own relaxations, and any other method is a single point on those of r²SCAN+rVV10. A barrier is its top over the starting state, so it leaves out the larger climb from any lower structure on the way. Barriers have no measured values. The nearest checks against measurements follow, for r²SCAN+rVV10. The steepest slope of a uniform reversal's energy against its polarisation, in stress-free cells, against alloy films' coercive fields: 4.0 times as large on 9 values (mark 50%). This missed our marks. In clamped AlScN it's 6 times. Films switch by nuclei and moving walls. That slope's relative changes, against those of coercive fields: the changes are 39% off; 12 of 14 go the right way. This met our marks."], "members": [{"member": "n = 0 (Be48O48)", "note": "Its own record lists a doubt. A force of 0.11 eV/Å is left in the top of the route by the layered hexagonal structure. In LDA the band by the layered hexagonal structure settled on another way than in r²SCAN+rVV10, so its top (335.1 meV per formula unit) isn't counted as this route's barrier. In r²SCAN+rVV10 the band by the layered hexagonal structure turns sharply at its highest image, which thus wasn't climbing when the band ended. So that barrier is only that image's height, and may be no saddle's.", "r²SCAN+rVV10": 302.8, "r²SCAN": 273.0, "PBEsol": 297.5, "HSE06": 286.7, "RPA@r²SCAN": 308.7}, {"member": "n = 2 (Be46Zn2O48)", "r²SCAN+rVV10": 286.0, "r²SCAN": 264.7, "PBEsol": 290.5, "LDA": 326.2, "HSE06": 255.9}, {"member": "n = 4 (Be44Zn4O48)", "note": "Its own record lists a doubt. In r²SCAN the band by the layered hexagonal structure settled on another way than in r²SCAN+rVV10, so its top (253.5 meV per formula unit) isn't counted as this route's barrier.", "r²SCAN+rVV10": 275.2, "PBEsol": 278.1, "LDA": 311.7, "HSE06": 244.8}, {"member": "n = 8 (Be40Zn8O48)", "r²SCAN+rVV10": 265.7, "r²SCAN": 243.3, "PBEsol": 266.7, "LDA": 298.7, "HSE06": 235.0}, {"member": "n = 12 (Be36Zn12O48)", "r²SCAN+rVV10": 264.4, "r²SCAN": 245.4, "PBEsol": 262.6, "LDA": 290.6, "HSE06": 237.6}, {"member": "n = 16 (Be32Zn16O48)", "r²SCAN+rVV10": 259.9, "r²SCAN": 244.1, "PBEsol": 255.3, "LDA": 280.9, "HSE06": 236.5}, {"member": "n = 20 (Be28Zn20O48)", "r²SCAN+rVV10": 254.3, "r²SCAN": 245.0, "PBEsol": 248.7, "LDA": 269.4, "HSE06": 236.4}, {"member": "n = 24 (Be24Zn24O48)", "r²SCAN+rVV10": 245.0, "r²SCAN": 235.7, "PBEsol": 241.7, "LDA": 262.2, "HSE06": 230.6}], "agreement": {"margin": 2.0, "all methods": {"on_each_member's_sign": {"agree": 8, "disagree": 0}, "on_each_pair's_order": {"agree": 22, "disagree": 1, "too_close_to_tell": 5}}, "PBEsol against r²SCAN+rVV10": {"on_each_member's_sign": {"agree": 8, "disagree": 0}, "on_each_pair's_order": {"agree": 27, "disagree": 0, "too_close_to_tell": 1}, "mean_difference": -1.52, "mean_absolute_difference_as_percent_of_the_mean_size": 1.3, "mean_absolute_difference_in_changes_between_members_as_percent_of_their_mean_size": 21.3}, "HSE06 against r²SCAN+rVV10": {"on_each_member's_sign": {"agree": 8, "disagree": 0}, "on_each_pair's_order": {"agree": 22, "disagree": 0, "too_close_to_tell": 6}, "mean_difference": -23.7, "mean_absolute_difference_as_percent_of_the_mean_size": 8.8, "mean_absolute_difference_in_changes_between_members_as_percent_of_their_mean_size": 37.0}, "r²SCAN against r²SCAN+rVV10": {"on_each_member's_sign": {"agree": 7, "disagree": 0}, "on_each_pair's_order": {"agree": 15, "disagree": 0, "too_close_to_tell": 6}, "mean_difference": -18.1, "mean_absolute_difference_as_percent_of_the_mean_size": 6.8, "mean_absolute_difference_in_changes_between_members_as_percent_of_their_mean_size": 38.4}, "LDA against r²SCAN+rVV10": {"on_each_member's_sign": {"agree": 7, "disagree": 0}, "on_each_pair's_order": {"agree": 20, "disagree": 0, "too_close_to_tell": 1}, "mean_difference": 27.0, "mean_absolute_difference_as_percent_of_the_mean_size": 10.2, "mean_absolute_difference_in_changes_between_members_as_percent_of_their_mean_size": 73.8}}}, {"quantity": "the barrier on the lowest free path found, in meV per formula unit", "methods_and_checks": ["DFT, from structures that the learned potential PET-MAD proposed. Each semilocal functional has its own relaxations, and any other method is a single point on those of r²SCAN+rVV10. A barrier is its top over the starting state, so it leaves out the larger climb from any lower structure on the way. On a free path the rows of atoms needn't reverse in step, so its barrier depends on the cell's size. The main method is r²SCAN+rVV10. The other methods have only the saddle that is highest in the main one. Barriers have no measured values. The nearest checks against measurements follow, for r²SCAN+rVV10. The steepest slope of a uniform reversal's energy against its polarisation, in stress-free cells, against alloy films' coercive fields: 4.0 times as large on 9 values (mark 50%). This missed our marks. In clamped AlScN it's 6 times. Films switch by nuclei and moving walls. That slope's relative changes, against those of coercive fields: the changes are 39% off; 12 of 14 go the right way. This met our marks."], "members": [{"member": "n = 0 (Be48O48)", "r²SCAN+rVV10": 62.3, "r²SCAN": 58.9, "PBEsol": 60.2, "LDA": 66.2, "HSE06": 56.6}, {"member": "n = 2 (Be46Zn2O48)", "r²SCAN+rVV10": 56.9, "r²SCAN": 53.8, "PBEsol": 54.9, "LDA": 60.2, "HSE06": 51.3}, {"member": "n = 4 (Be44Zn4O48)", "r²SCAN+rVV10": 54.2, "r²SCAN": 50.2, "PBEsol": 52.3, "LDA": 58.2, "HSE06": 45.9}, {"member": "n = 8 (Be40Zn8O48)", "r²SCAN+rVV10": 59.2, "r²SCAN": 55.9, "PBEsol": 56.9, "LDA": 62.9, "HSE06": 53.2}, {"member": "n = 12 (Be36Zn12O48)", "r²SCAN+rVV10": 57.1, "r²SCAN": 52.1, "PBEsol": 53.9, "LDA": 60.4, "HSE06": 46.8}, {"member": "n = 16 (Be32Zn16O48)", "r²SCAN+rVV10": 42.2, "r²SCAN": 38.1, "PBEsol": 40.5, "LDA": 46.3, "HSE06": 32.5}, {"member": "n = 20 (Be28Zn20O48)", "r²SCAN+rVV10": 51.6, "r²SCAN": 47.4, "PBEsol": 48.4, "LDA": 54.2, "HSE06": 42.2}, {"member": "n = 24 (Be24Zn24O48)", "r²SCAN+rVV10": 56.5, "r²SCAN": 52.4, "PBEsol": 52.9, "LDA": 59.0, "HSE06": 47.7}], "agreement": {"margin": 2.0, "all methods": {"on_each_member's_sign": {"agree": 8, "disagree": 0}, "on_each_pair's_order": {"agree": 21, "disagree": 0, "too_close_to_tell": 7}}, "r²SCAN against r²SCAN+rVV10": {"on_each_member's_sign": {"agree": 8, "disagree": 0}, "on_each_pair's_order": {"agree": 24, "disagree": 0, "too_close_to_tell": 4}, "mean_difference": -3.9, "mean_absolute_difference_as_percent_of_the_mean_size": 7.1, "mean_absolute_difference_in_changes_between_members_as_percent_of_their_mean_size": 10.6}, "PBEsol against r²SCAN+rVV10": {"on_each_member's_sign": {"agree": 8, "disagree": 0}, "on_each_pair's_order": {"agree": 22, "disagree": 0, "too_close_to_tell": 6}, "mean_difference": -2.5, "mean_absolute_difference_as_percent_of_the_mean_size": 4.5, "mean_absolute_difference_in_changes_between_members_as_percent_of_their_mean_size": 12.6}, "LDA against r²SCAN+rVV10": {"on_each_member's_sign": {"agree": 8, "disagree": 0}, "on_each_pair's_order": {"agree": 23, "disagree": 0, "too_close_to_tell": 5}, "mean_difference": 3.42, "mean_absolute_difference_as_percent_of_the_mean_size": 6.2, "mean_absolute_difference_in_changes_between_members_as_percent_of_their_mean_size": 10.9}, "HSE06 against r²SCAN+rVV10": {"on_each_member's_sign": {"agree": 8, "disagree": 0}, "on_each_pair's_order": {"agree": 22, "disagree": 0, "too_close_to_tell": 6}, "mean_difference": -7.98, "mean_absolute_difference_as_percent_of_the_mean_size": 14.5, "mean_absolute_difference_in_changes_between_members_as_percent_of_their_mean_size": 33.9}}}, {"quantity": "the polarisation that reverses by the layered hexagonal structure, in μC/cm²", "methods_and_checks": ["DFT, from structures that the learned potential PET-MAD proposed. Each semilocal functional has its own relaxations, and any other method is a single point on those of r²SCAN+rVV10. The nearest checks against measurements follow, for r²SCAN+rVV10. The polarisation, against the remanent one of AlScN, AlBN, AlYN, AlGdN, GaScN and ZnMgO films: 7% off on 15 values (mark 10%); the changes are 37% off; 6 of 6 go the right way. This met our marks."], "members": [{"member": "n = 0 (Be48O48)", "r²SCAN+rVV10": 124.4, "r²SCAN": 124.0, "PBEsol": 123.8, "LDA": 126.5}, {"member": "n = 2 (Be46Zn2O48)", "r²SCAN+rVV10": 122.3, "r²SCAN": 121.9, "PBEsol": 121.8, "LDA": 124.5}, {"member": "n = 4 (Be44Zn4O48)", "r²SCAN+rVV10": 119.6, "r²SCAN": 119.1, "PBEsol": 119.2, "LDA": 121.9}, {"member": "n = 8 (Be40Zn8O48)", "r²SCAN+rVV10": 115.7, "r²SCAN": 115.2, "PBEsol": 115.4, "LDA": 118.1}, {"member": "n = 12 (Be36Zn12O48)", "r²SCAN+rVV10": 111.7, "r²SCAN": 111.2, "PBEsol": 111.5, "LDA": 114.2}, {"member": "n = 16 (Be32Zn16O48)", "r²SCAN+rVV10": 108.9, "r²SCAN": 108.3, "PBEsol": 108.8, "LDA": 111.5}, {"member": "n = 20 (Be28Zn20O48)", "r²SCAN+rVV10": 106.4, "r²SCAN": 105.7, "PBEsol": 106.3, "LDA": 108.9}, {"member": "n = 24 (Be24Zn24O48)", "r²SCAN+rVV10": 100.8, "r²SCAN": 100.2, "PBEsol": 101.0, "LDA": 103.7}], "agreement": {"margin": 0.3, "all methods": {"on_each_member's_sign": {"agree": 8, "disagree": 0}, "on_each_pair's_order": {"agree": 28, "disagree": 0}}, "r²SCAN against r²SCAN+rVV10": {"on_each_member's_sign": {"agree": 8, "disagree": 0}, "on_each_pair's_order": {"agree": 28, "disagree": 0}, "mean_difference": -0.525, "mean_absolute_difference_as_percent_of_the_mean_size": 0.5, "mean_absolute_difference_in_changes_between_members_as_percent_of_their_mean_size": 1.2}, "PBEsol against r²SCAN+rVV10": {"on_each_member's_sign": {"agree": 8, "disagree": 0}, "on_each_pair's_order": {"agree": 28, "disagree": 0}, "mean_difference": -0.25, "mean_absolute_difference_as_percent_of_the_mean_size": 0.3, "mean_absolute_difference_in_changes_between_members_as_percent_of_their_mean_size": 3.1}, "LDA against r²SCAN+rVV10": {"on_each_member's_sign": {"agree": 8, "disagree": 0}, "on_each_pair's_order": {"agree": 28, "disagree": 0}, "mean_difference": 2.44, "mean_absolute_difference_as_percent_of_the_mean_size": 2.1, "mean_absolute_difference_in_changes_between_members_as_percent_of_their_mean_size": 3.0}}}]}